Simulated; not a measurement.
{"formula": "GeS", "space_group": "R3m", "property": "spin–orbit splittings at the band edges", "method": {"name": "r²SCAN with spin–orbit coupling", "program": "dft", "known_error": "In our tests on 11 semiconductors with no atom heavier than tellurium, r²SCAN's split-off energies were typically 5% under the measured ones (in Carrier and Wei, arXiv:cond-mat/0403409), while its gaps are usually too narrow, and its spin splittings have had only one test against measurement (Sakano et al., arXiv:1205.3005)."}, "notes": ["The bands, and so the gap, were made self-consistent with spin–orbit coupling, with no atom moved.", "Coordinates of k are in the reciprocal axes of the conventional cell."], "caution": "The crystal's structure or ground state is in some doubt; see the notes after the results.", "values": {"r²SCAN_gap_without_the_coupling_eV": 0.47, "r²SCAN_gap_with_the_coupling_eV": 0.44, "valence_top_at": "near k = (0.06, 0, 1.42)", "conduction_bottom_at": "near k = (0.49, 0.01, 0.5)", "valence_spin_splitting_meV": 40, "conduction_spin_splitting_meV": 16, "conduction_spin_splitting_coefficient_α_eV_Å": 0.45}, "measured": ["Measured on GeS (orthorhombic, Pnma): band gap 1.8 eV.", "Measured on GeS (Pnma): band gap 1.59 eV (single crystal, room-temperature absorption)."], "structure": {"cell": {"a": 3.743, "c": 10.16}, "sites": [["Ge", "3a", 0, 0, 0], ["S", "3a", 0, 0, 0.4586]], "relaxed_in": "r²SCAN+rVV10", "starting_structure": "a calculated one from the Alexandria database"}, "ground_state": {"method": "r²SCAN+rVV10", "program": "dft", "energy_above_hull_meV_per_atom": 97, "magnetic_order": "none"}, "notes_on_the_results": {"notes": ["Without the coupling, neither edge is a threefold level that lies clear of the other bands, so no split-off energy is given.", "Spins at the valence edge: the band's two branches lie 40 meV apart. The edge lies 0.132 Å⁻¹ from the zone-boundary point k = (0, 0, 1.5), where time reversal makes them meet, and 85 meV higher than the band there. That is more than the splitting, so the edge has been moved by something else, and no linear coefficient describes it. Close to that point the band's branches part by 2αk, with α of 0.21 eV Å across [0 0 1] and next to nothing along it, which doesn't count as the edge's.", "Spins at the conduction edge: the band's two branches lie 16 meV apart. The edge lies 0.023 Å⁻¹ from the zone-boundary point k = (0.5, 0, 0.5), where time reversal makes them meet, and 4.7 meV lower than the band there. Near that point they part by 2αk, with a linear coefficient α of 0.45 eV Å roughly along [1 0 3], 0.35 along [0 1 0], and next to nothing at right angles to both. The edge's offset is partly in a direction with less splitting, and parts the levels only as 0.018 Å⁻¹ would at the largest α. The spins circle round the point at right angles to k, in Rashba's pattern. Their component along any one axis makes up at most 63% of their squared length, with each direction of k weighted by its splitting squared. The points that are equivalent to it, or nearly, have other axes, and over them all the share is 38%. Rashba's pattern makes up 86% of the spins' squared length, with the same weights.", "The remaining notes are on the crystal's structure and ground state.", "Another structure of this formula, a measured one (COD 2107064) in space group Pnma, lies 77 meV per atom below the crystal.", "In r²SCAN+rVV10, a gap as narrow as this crystal's is often half the real one, or less."]}, "run_times": {"this_property": ["r²SCAN single point, 2 runs (2 atoms): 5 s (6×6×6 k-mesh) and 7 s (1,024 k-points) on 4 vCPUs (Intel Xeon).", "r²SCAN single point with band energies, 3 runs (2 atoms, 675 k-points): from 8 s (bands at 27 k-points) to 16 s (bands at 288 k-points) on 4 vCPUs (Intel Xeon), summing to 32 s.", "r²SCAN+SOC single point with band energies (2 atoms, 7×7×7 k-mesh, with a search for the band edges over many further k-points): 14 s on 4 vCPUs (Intel Xeon).", "Together these used 3.9 vCPU-minutes."]}}